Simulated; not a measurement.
{"formula": "TiO(IO3)2", "space_group": "Cmc2_1", "property": "large polarons", "method": {"name": "r²SCAN+rVV10, by Fröhlich's model and Feynman's solution of it, from the band masses, the Born charges and the vibrations at Γ, with the response to a field in r²SCAN", "program": "dft", "known_error": "In our tests on six simple semiconductors and halides, the electrons' coupling lay within 20% of the value that follows from measurements in five (listed by Devreese, arXiv:cond-mat/0004497) and was half of it in CuCl (whose measured phonon we took from memory), and holes, edges of d or f bands and compounds of Pb, Bi or Po weren't tested."}, "notes": ["Spin–orbit coupling is left out. Where an edge is made of the levels of I, other than s levels, it can change that carrier's mass severalfold, and the other values change with the mass.", "Masses are in electron masses, at the polar phonons' energy from each band edge, and α is the Fröhlich coupling. The model leaves out short-range forces, which can trap a carrier whatever its α.", "Here k is in the reciprocal vectors of the cell that is given.", "The remaining notes are on the crystal's structure and ground state.", "The gap in r²SCAN+rVV10 is typically 20 to 30% too narrow, by our tests."], "values": {"electron_frohlich_coupling": 2.54, "electron_polaron_binding_meV": 188, "electron_polaron_mass_m_e": 2.5, "hole_frohlich_coupling": null, "hole_polaron_binding_meV": null, "hole_polaron_mass_m_e": null, "mean_longitudinal_polar_phonon_meV": 71}, "structure": {"cell": {"a": 10.173, "b": 8.062, "c": 7.186}, "sites": [["Ti", "4a", 0, 0.0054, 0], ["I", "8b", 0.2416, 0.3062, 0.2344], ["O", "4a", 0, 0.0752, 0.2328], ["O", "8b", 0.1369, 0.1678, 0.5429], ["O", "8b", 0.1378, 0.1701, 0.9266], ["O", "8b", 0.1695, 0.4918, 0.7356]], "relaxed_in": "r²SCAN+rVV10", "starting_structure": "a calculated one from the Materials Project"}, "ground_state": {"method": "r²SCAN+rVV10", "program": "dft", "energy_above_hull_meV_per_atom": 8, "magnetic_order": "none"}, "notes_on_the_results": {"notes": ["ε∞ is 4.58 and ε₀ is 15.9, and 1/ε∞ − 1/ε₀, as a mean over directions, is 0.154. The longitudinal polar modes that screen most lie between 36 and 105 meV.", "Electrons, at the zone-boundary point k = (1, 0, 0): the conductivity mass is 1.4, and α uses ⟨√m⟩² = 1.3. Summed over the polar modes, α is 2.54, and with a mean phonon of 71 meV the length √(ħ/2mω) is 6.3 Å. The polaron is bound by 188 meV, and its mass is 2.5. By direction and band, the masses run from about 0.90 to 2.9 or more, so one mass stands for them only roughly. Another valley at the zone-boundary point k = (0.5, 0.5, 0), 0.09 eV further from the gap, is left out.", "Holes, at Γ: the conductivity mass is 0.98, and α uses ⟨√m⟩² = 1.5. Summed over the polar modes, α is 2.69, and with a mean phonon of 73 meV the length √(ħ/2mω) is 5.9 Å. That is only a few atomic spacings, so the model's values are rough, and the carrier may well trap itself and hop. The polaron is bound by 203 meV, and its mass is 2.3. With the band's anisotropy, the coupling adds to the polaron's mass, to first order, as α = 4.04 would in a round band. By direction and band, the masses run from about 0.37 to 9.1 or more, so one mass stands for them only roughly. None of these numbers for the holes counts as a value, since in r²SCAN+rVV10 another valley at the zone-boundary point k = (1, 0, 0), or a flat stretch of the band, lies within 0.05 eV of their edge, and the model leaves that out.", "Each band within 0.12 eV of an edge is calculated out to 0.4 Å⁻¹ from it, and interpolated smoothly between the calculated directions. The conductivity mass is from the carriers' mean squared speed in those bands, by Boltzmann's weights. Their kT is set to two fifths of the phonons' energy, so that a parabolic band's current would be carried at that energy.", "For the coupling and the range of masses, a band is taken as a parabola in each direction, which understates α and the polaron's mass where it flattens further out. Where it doesn't reach the phonons' energy, the parabola is fitted where it comes nearest to that, and is rough. In the coupling, a split-off band counts by its Boltzmann factor at 300 K, or is left out if it's over 0.04 eV away and flat in some direction. A polaron's mass is the conductivity mass times the factor that Feynman's whole solution gives for the ellipsoid that best fits its band."]}, "run_times": {"this_property": ["r²SCAN+rVV10 finite-difference Γ-point phonons with their ground state (20 atoms, 60 k-points): 5.1 min on 16 vCPUs (Intel Xeon).", "r²SCAN DFPT permittivity and Born charges with their ground state (20 atoms, 60 k-points, further k-points of its own for the field's response): 39 s on 16 vCPUs (AMD EPYC).", "r²SCAN+rVV10 single point with band energies, 2 runs (20 atoms, 36 k-points, bands at 56 k-points): 13 to 16 s each on 16 vCPUs (AMD EPYC).", "r²SCAN+rVV10 single point with band energies, 5 runs (20 atoms, 36 k-points): from 14 s (bands at 4 k-points) to 17 s (bands at 5 k-points) on 4 vCPUs (Intel Xeon), summing to 78 s.", "Together these used 1.7 vCPU-hours."]}}